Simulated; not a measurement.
{"formula": "Sc2PdB6", "space_group": "Pbam", "property": "optical response and colour of a metal", "method": {"name": "r²SCAN", "program": "dft", "known_error": "In our tests on 21 metals, its reflectance near 633 nm missed the measured one by 4 percentage points in the median, but by 19 to 28 in copper, TiN and AuAl₂, and in an earlier test by 38 in VN."}, "notes": ["The spectrum is that of independent particles, without local fields or spin–orbit coupling. The free electrons' damping isn't calculated, but taken as 0.1 eV. The transitions between bands are smeared by 0.1 eV, and their lifetimes, which would smooth peaks and dips, are left out.", "A reflectance is a flat surface's at normal incidence, and the colour is that of its mirror reflection in daylight. They and ε are means over polarisations. The film is free-standing and has that mean ε, and the sunlight is AM1.5G. The sphere is far smaller than the wavelength, and a value for a range is a mean over photon energy. The dip is the lowest clear local minimum from 390 to 750 nm, and its place is only rough.", "The lowest plasmon is taken as the first energy at which ε₁ rises through zero with an ε₂ under 2, or under 5 if that zero is sharp. The strongest peak of energy loss can lie far higher. Over 8 eV ε₁ often grazes zero, so the plasmon can be many eV wide, and another zero could have counted. Its energy hasn't been tested against measurement."], "values": {"unscreened_plasma_energy_of_free_electrons_eV": 2.58, "least_unscreened_plasma_energy_over_polarisations_eV": 2.01, "polarisation_of_plasmon_and_onset": "along c", "lowest_plasmon_eV": 19.91, "interband_onset_eV": null, "reflectance_percent": {"450 nm": 43, "550 nm": 47, "633 nm": 44, "650 nm": 43}, "permittivity_at_633_nm": {"ε1": 6.3, "ε2": 15}, "dip_in_reflectance": {"wavelength_nm": 660, "reflectance_percent": 43}, "interband_ε2": {"0.5 eV": 72, "0.75 eV": 46, "1 eV": 27, "1.25 eV": 19, "1.5 eV": 15, "2 eV": 16, "3 eV": 12, "5 eV": 7.5}, "colour_CIELAB": {"L*": 74, "a*": -2, "b*": 3, "C*": 4}, "sunlight_absorbed_by_an_opaque_piece_percent": 49, "daylight_through_a_10_nm_film_percent": 28, "width_of_hyperbolic_range_eV": 0.0, "absorption_of_a_small_sphere_in_water_um2_per_um3": {"400 to 700 nm": 16, "700 to 1350 nm": 7.5}, "mean_interband_ε2_from_800_to_2500_nm": 33}, "structure": {"cell": {"a": 8.939, "b": 11.227, "c": 3.503}, "sites": [["Sc", "4g", 0.0545, 0.1272, 0], ["Sc", "4g", 0.177, 0.4148, 0], ["Pd", "4g", 0.1434, 0.6811, 0], ["B", "4h", 0.0185, 0.2877, 0.5], ["B", "4h", 0.0543, 0.5622, 0.5], ["B", "4h", 0.1009, 0.9734, 0.5], ["B", "4h", 0.1355, 0.8213, 0.5], ["B", "4h", 0.2004, 0.2417, 0.5], ["B", "4h", 0.2477, 0.0772, 0.5]], "relaxed_in": "r²SCAN", "starting_structure": "a calculated one from the Open Quantum Materials Database"}, "ground_state": {"method": "r²SCAN", "program": "dft", "energy_above_hull_meV_per_atom": 18, "magnetic_order": "none"}, "notes_on_the_results": {"notes": ["The free electrons' plasma energy is 2.58 eV (2.0 along a, 2.2 along b and 3.3 along c). The plasmon is given for light polarised along c, where the crystal conducts best. That polarisation's ε₁ first rises through zero at 1.68 eV, but with an ε₂ of 15 that is too damped to count as a plasmon. The lowest zero that is sharp, or has little loss, is the plasmon at 19.91 eV.", "For light polarised along c, the ε₂ of the transitions between bands is already over 1 at 0.3 eV, the lowest energy that is looked at, so no onset is given. A clear window, in which it stays under 1 just above the plasmon, is looked for only where the plasmon lies under 5 eV.", "At 633 nm, depending on the polarisation, it reflects 39% along a, 48% along b and 45% along c, a contrast of 9 points.", "The absorption of a small sphere of it in water has no strong, clear peak between 0.5 and 5 eV, but rises to 48 μm² per μm³ by 5 eV. The sphere's plasmon needs ε₁ near −3.5 and a small ε₂.", "From 7.26 eV to 8 eV, the highest that is looked at, ε₁ is negative for one polarisation and positive for another, and that is the widest of several such stretches. But to count as hyperbolic it has to be larger in size than ε₂ in both, and no such range is 0.05 eV wide. Within that stretch it comes nearest at 7.99 eV, where ε is 1.6 + 7.2i along a, 2.1 + 7.1i along b and −0.85 + 6.8i along c."]}, "run_times": {"this_property": ["r²SCAN single point with independent-particle optics (36 atoms, 180 k-points, 90-point k-mesh for the optics, 298 bands, k·p interpolation between the k-points): 65 s on 16 vCPUs (AMD EPYC)."]}}